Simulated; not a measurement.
{"formula": "Ca2SiSe4", "space_group": "Pnma", "property": "point defect", "of": {"defect": "Yb on Ca's site", "site": ["Ca", "4a", 0, 0, 0]}, "method": {"name": "r²SCAN+rVV10 supercell at one k-point, searched from several starting structures in PBEsol, corrected for its size, and set against HSE06's band edges", "program": "VASP 6.6.1, with our DFT code for the band edges and the permittivity, and pydefect 0.10.1 for the correction", "known_error": "Levels of a 4f shell weren't checked against measurement, but in r²SCAN Eu's lay 1.1 and 2.9 eV nearer the valence band, in two crystals, than an empirical model of spectra puts them; formation energies were 0.5 eV off for Schottky and Frenkel pairs, nearly all in halides, and a like calculation of neutral oxygen vacancies was 0.8 eV off."}, "notes": ["Charges from +4 to −2 were calculated, in a supercell of 56 atoms whose images lie 10.7 Å apart. There, at one mean-value k-point, away from Γ, VASP relaxed 24 defect structures with PBEsol, and then, with r²SCAN+rVV10, the best at each charge that the defect held. A relaxation stops, often at its first step in the second functional, once it is predicted to gain under 4 meV more in the first or 8 meV in the second, and that gain is counted. One that runs out of steps may have up to 50 meV left. The size correction (after Kumagai and Oba) uses a static permittivity of 7.8 to 8.6 by axis. Of two sites it is on the one that is lowest at a charge of 0, by 0.00 eV in PBEsol. Its other charges were started only there, and on another site its levels may differ.", "An electron that might trap itself beside it wasn't sought. Only the nearest neighbours are listed, so longer bonds may be left out.", "The remaining notes are on the crystal's structure and ground state.", "The gap in r²SCAN+rVV10 is typically 20 to 30% too narrow, by our tests."], "caution": "Some of these results are doubtful; see the notes after them.", "structure": {"cell": {"a": 14.038, "b": 8.527, "c": 6.521}, "sites": [["Ca", "4a", 0, 0, 0], ["Ca", "4c", 0.2275, 0.25, 0.4767], ["Si", "4c", 0.4074, 0.25, 0.9005], ["Se", "4c", 0.0586, 0.25, 0.7297], ["Se", "4c", 0.4085, 0.25, 0.2464], ["Se", "8d", 0.1702, 0.5399, 0.2606]], "relaxed_in": "r²SCAN+rVV10", "starting_structure": "a calculated one from the Materials Project"}, "values": {"stable_charges": null, "transition_levels": null, "formation_energy_with_fermi_level_at_valence_band_top_eV": null, "formation_energy_with_fermi_level_in_mid_gap_eV": null}, "ground_state": {"method": "r²SCAN+rVV10", "program": "our DFT code", "energy_above_hull_meV_per_atom": 8, "magnetic_order": "none"}, "notes_on_the_results": {"notes": ["The band edges are HSE06's, by our DFT code, 3.5 eV apart. Aligned by the mean electrostatic potential, HSE06's valence-band top lies 0.34 eV below r²SCAN+rVV10's, and its conduction-band bottom 0.28 eV above r²SCAN+rVV10's, whose gap is 2.84 eV with the supercell's settings. Unless it is said below, a deep level stays put while those edges move, so its depth changes by that edge's shift.", "The defect's levels aren't settled, since at a charge of +4, +2 and −2 a run didn't finish or didn't settle.", "The study goes on without counting those runs of the defect, so none of the numbers below is settled. That leaves no calculated state at a charge of +4, though one there may be stable. It may lie far lower, so any formation energy below may be far too high, and any charge beyond those that were calculated is a guess. As the Fermi level rises through the gap, the defect's charge goes from +1 to 0. (+1/0) lies 1.29 eV above the valence-band top and 2.16 eV below the conduction-band bottom.", "At a charge of 0, it has 6 Se at 2.87 to 2.95 Å, where Ca had 6 Se at 2.89 to 2.99 Å. At a charge of +1, with one unpaired electron and 76% of the atoms' spin on one Yb, it has 6 Se at 2.82 to 2.91 Å, where Ca had 6 Se at 2.89 to 2.99 Å.", "Formation energy, not settled: 0.16 eV with the Fermi level in mid-gap (−1.14 eV at the valence-band top and 0.16 eV at the conduction-band bottom), under the conditions of growth that favour the defect most, with chemical potentials, counted from the elements at 0 K, of −3.86 eV for Yb and −3.92 eV for Ca, in equilibrium with elemental Si, solid CaSe from the Materials Project, solid SiSe₂ (structure by analogy) and solid Ca₂Yb₃Se₆ (structure by analogy). Where the energy is below zero, the defect would form until it had moved the Fermi level. These energies put the crystal 8 meV per atom above its competing phases of other formulas, which is within the functional's error, so it is taken as level with them, which narrows the chemical potentials' range or fixes them.", "At a charge of +1 the defect can capture an electron from the conduction-band bottom, which frees 2.16 eV. Its luminescence isn't settled, since its levels aren't, so these numbers are only for information. The atoms then move, by 1.6 amu^½ Å in mass-weighted distance, and give 0.25 eV to phonons, so the emission peaks at 1.92 eV. Of that relaxation, 0.14 eV is the correction for the cell's size, mostly for the ions' polarisation beyond it. The motion and its forces are only those within the cell. By the forces that set off that motion, the phonons' mean energy is 32 meV, and so the Huang–Rhys factor is 7.8. That makes the band 0.21 eV wide at half its height in the cold, and 0.28 eV at 300 K. The two states' parabolas cross 3.7 eV up, which is the classical barrier to capture without light. Any error in HSE06's gap passes into these energies.", "At a charge of +4, +2 and −2 at least one starting structure didn't settle, or rearranged the whole cell, and is left out. Where Yb has a partly filled d or f shell, its levels are less sure, since r²SCAN misplaces such a shell. Spin–orbit coupling is left out, though it is strong in the f shell of Yb.", "The remaining notes are on the crystal's structure and ground state.", "Learned potentials relaxed some other structures of this formula and put them higher, and DFT didn't calculate them, so one may still be lower."]}, "run_times": {"this_property": ["Our DFT code, r²SCAN single point (28 atoms, 12 k-points): 21 s on 4 vCPUs (AMD EPYC).", "Our DFT code, r²SCAN single point (28 atoms, 48 k-points): 18 s on 16 vCPUs (AMD EPYC).", "Our DFT code, r²SCAN single point with band energies, 3 runs (28 atoms, 12 k-points): from 12 s (bands at 12 k-points) to 42 s (bands at 80 k-points) on 16 vCPUs (AMD EPYC), summing to 78 s.", "Our DFT code, HSE06 single point with band energies (28 atoms, 18 k-points, bands at 3 k-points): 4.7 min on 32 vCPUs (AMD EPYC).", "Our DFT code, r²SCAN single point with band energies (28 atoms, 30 k-points, bands at 4 k-points): 15 s on 16 vCPUs (AMD EPYC).", "Our DFT code, r²SCAN DFPT Γ-point phonons, permittivity and Born charges with their ground state (28 atoms, 24 k-points, further k-points of its own for the field's response): 3.1 min on 16 vCPUs (AMD EPYC).", "pydefect, finite-size charge corrections, 20 runs: 2 to 3 s each on 4 vCPUs, summing to 55 s.", "Its runs, timed or not, include those on the perfect crystal, and any on an element, but not those behind its hull of competing phases."]}}